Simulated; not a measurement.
{"series": "V adatoms on metals' fcc (100) faces", "what_changes": "the substrate's metal", "about": "These values are gathered from the members' own records, and the series may have further members that aren't given here. A pair of members is compared in the methods that have both. The methods disagree on it if two put it in opposite orders, each by more than any stated margin, and it's otherwise too close to tell if one is within that margin. Signs are counted likewise. A percentage is null where the mean size is within the margin. Agreement between methods doesn't show that they're right.", "quantities": [{"quantity": "barrier for hopping, in the easiest direction, in eV", "methods_and_checks": ["Plane-wave PAW in the DFT code. Sites and paths were searched on a learned potential that was corrected to each member's first method, and were converged in every semilocal one, while any hybrid's values are single points. A barrier for hopping is the highest saddle on the lowest route that was found from the adatom's lowest site to a copy of it, less that site's energy. On flat faces, mostly of metals, r²SCAN+rVV10's barriers have a median error of 26% against 87 measurements, which misses our mark of 20%."], "members": [{"member": "Al(100)", "r²SCAN+rVV10": 0.848, "PBEsol": 0.863, "RPBE": 0.798}, {"member": "fcc Co(100)", "note": "Its own record lists a doubt.", "RPBE": 0.441, "r²SCAN+rVV10": 0.238}, {"member": "Ni(100)", "note": "Its own record lists a doubt.", "RPBE": 0.663, "r²SCAN+rVV10": 0.55}, {"member": "Cu(100)", "r²SCAN+rVV10": 0.429, "PBEsol": 0.53, "RPBE": 0.452}, {"member": "Rh(100)", "note": "Its own record lists a doubt.", "r²SCAN+rVV10": 0.892, "PBEsol": 0.897, "RPBE": 0.843}, {"member": "Pd(100)", "note": "Its own record lists a doubt, and the adatom is only metastable on the surface. A rearranged structure has an adsorption energy of -6.83 eV in PBEsol.", "PBEsol": 1.603, "r²SCAN+rVV10": 1.076, "RPBE": 1.359}, {"member": "Ag(100)", "r²SCAN+rVV10": 0.516, "PBEsol": 0.657, "RPBE": 0.559}, {"member": "Ir(100)", "r²SCAN+rVV10": 1.068, "PBEsol": 1.088, "RPBE": 1.005}, {"member": "Pt(100)", "note": "Its own record lists a doubt, and the adatom is only metastable on the surface.", "PBEsol": 1.526, "RPBE": 1.409}, {"member": "Au(100)", "r²SCAN+rVV10": 0.867, "PBEsol": 1.021, "RPBE": 0.865}]}, {"quantity": "barrier for exchange with a surface atom, in eV", "methods_and_checks": ["Plane-wave PAW in the DFT code. Sites and paths were searched on a learned potential that was corrected to each member's first method, and were converged in every semilocal one, while any hybrid's values are single points. In an exchange the adatom takes a surface atom's place, and that atom becomes the adatom. On flat faces, mostly of metals, r²SCAN+rVV10's barriers have a median error of 26% against 87 measurements, which misses our mark of 20%."], "members": [{"member": "Al(100)", "r²SCAN+rVV10": 0.46, "PBEsol": 0.156, "RPBE": 0.199}, {"member": "Ni(100)", "note": "Its own record lists a doubt.", "RPBE": 0.75, "r²SCAN+rVV10": 1.145}, {"member": "Cu(100)", "r²SCAN+rVV10": 0.958, "PBEsol": 0.882, "RPBE": 0.714}, {"member": "Rh(100)", "note": "Its own record lists a doubt.", "r²SCAN+rVV10": 0.87, "PBEsol": 0.976, "RPBE": 0.747}, {"member": "Pd(100)", "note": "Its own record lists a doubt, and the adatom is only metastable on the surface. A rearranged structure has an adsorption energy of -6.83 eV in PBEsol.", "PBEsol": 0.209, "r²SCAN+rVV10": 0.08, "RPBE": 0.036}, {"member": "Ag(100)", "r²SCAN+rVV10": 0.586, "PBEsol": 0.606, "RPBE": 0.378}, {"member": "Ir(100)", "r²SCAN+rVV10": 1.239, "PBEsol": 1.356, "RPBE": 1.07}, {"member": "Pt(100)", "note": "Its own record lists a doubt, and the adatom is only metastable on the surface.", "r²SCAN+rVV10": 0.359, "PBEsol": 0.293, "RPBE": 0.143}, {"member": "Au(100)", "r²SCAN+rVV10": 0.227, "PBEsol": 0.219, "RPBE": 0.09}], "agreement": {"margin": 0.02, "RPBE against r²SCAN+rVV10": {"on_each_member's_sign": {"agree": 9, "disagree": 0}, "on_each_pair's_order": {"agree": 34, "disagree": 1, "too_close_to_tell": 1}, "mean_difference": -0.2, "mean_absolute_difference_as_percent_of_the_mean_size": 30.3, "mean_absolute_difference_in_changes_between_members_as_percent_of_their_mean_size": 23.1}, "PBEsol against r²SCAN+rVV10": {"on_each_member's_sign": {"agree": 8, "disagree": 0}, "on_each_pair's_order": {"agree": 23, "disagree": 4, "too_close_to_tell": 1}, "mean_difference": -0.0103, "mean_absolute_difference_as_percent_of_the_mean_size": 17.3, "mean_absolute_difference_in_changes_between_members_as_percent_of_their_mean_size": 33.8}}}, {"quantity": "adsorption energy, in eV", "methods_and_checks": ["Plane-wave PAW in the DFT code. Sites and paths were searched on a learned potential that was corrected to each member's first method, and were converged in every semilocal one, while any hybrid's values are single points. An adsorption energy is from the clean slab and the free atom, and is negative where the atom binds. Against 26 measured adsorption energies of metal atoms, nearly all on metals, r²SCAN+rVV10's median error is 26% (0.53 eV; always guessing the measured median gives 15%), and it binds too strongly in 21. That misses our mark of 10%."], "members": [{"member": "Al(100)", "r²SCAN+rVV10": -3.402, "PBEsol": -3.942, "RPBE": -3.315}, {"member": "fcc Co(100)", "note": "Its own record lists a doubt.", "RPBE": -4.059, "r²SCAN+rVV10": -3.677}, {"member": "Ni(100)", "note": "Its own record lists a doubt.", "RPBE": -4.089, "r²SCAN+rVV10": -4.314}, {"member": "Cu(100)", "r²SCAN+rVV10": -3.099, "PBEsol": -3.531, "RPBE": -2.657}, {"member": "Rh(100)", "note": "Its own record lists a doubt.", "r²SCAN+rVV10": -5.569, "PBEsol": -6.479, "RPBE": -5.307}, {"member": "Pd(100)", "note": "Its own record lists a doubt, and the adatom is only metastable on the surface. A rearranged structure has an adsorption energy of -6.83 eV in PBEsol.", "PBEsol": -6.356, "r²SCAN+rVV10": -5.187, "RPBE": -5.095}, {"member": "Ag(100)", "r²SCAN+rVV10": -2.508, "PBEsol": -2.989, "RPBE": -2.175}, {"member": "Ir(100)", "r²SCAN+rVV10": -6.104, "PBEsol": -6.924, "RPBE": -5.779}, {"member": "Pt(100)", "note": "Its own record lists a doubt, and the adatom is only metastable on the surface.", "r²SCAN+rVV10": -6.363, "PBEsol": -7.04, "RPBE": -5.921}, {"member": "Au(100)", "r²SCAN+rVV10": -3.793, "PBEsol": -4.213, "RPBE": -3.279}], "agreement": {"margin": 0.02, "all methods": {"on_each_member's_sign": {"agree": 10, "disagree": 0}, "on_each_pair's_order": {"agree": 43, "disagree": 2}}, "RPBE against r²SCAN+rVV10": {"on_each_member's_sign": {"agree": 10, "disagree": 0}, "on_each_pair's_order": {"agree": 43, "disagree": 2}, "mean_difference": 0.234, "mean_absolute_difference_as_percent_of_the_mean_size": 7.1, "mean_absolute_difference_in_changes_between_members_as_percent_of_their_mean_size": 17.7}, "PBEsol against r²SCAN+rVV10": {"on_each_member's_sign": {"agree": 8, "disagree": 0}, "on_each_pair's_order": {"agree": 28, "disagree": 0}, "mean_difference": -0.681, "mean_absolute_difference_as_percent_of_the_mean_size": 15.1, "mean_absolute_difference_in_changes_between_members_as_percent_of_their_mean_size": 17.6}}}]}